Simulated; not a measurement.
{"material": "amorphous SiO₂/largely crystalline HfO₂ with an oxide layer of 75% Po and 25% In", "family": "dipole layers between amorphous silica and largely crystalline hafnia", "design": {"dopant": "Po", "codopant": "In", "share": 25}, "added_cations_1e14_per_cm2": {"In": 1.81, "Po": 5.44}, "method": "Learned potentials made this structure. NEP89 quenched the two films, and PET-MAD relaxed them, and then, with every mass set to 25 u, melted the middle of the stack at 5000 K, held it at 3200 K for 4.5 ps, cooled it to 1400 K in 9 ps and then to 100 K, and relaxed it. r²SCAN at 500 eV (PAW, Γ point, dipole correction) then relaxed it for up to 12 steps, towards 0.12 eV/Å. Atoms tagged 0 stayed where the potentials put them, and those tagged 2 moved as one body. The undoped stacks' and crystalline oxides' values were calculated beforehand in the DFT code, with the same PAW files. A threshold shift is the vacuum step of a blank, which is the same stack with a layer of HfO₂, less this stack's.", "check_against_measurements": "This method missed its check: for six elements, differences between mean shifts were 0.32 V off, where 0.25 was allowed and predicting no change gives 0.44. That supports a large change's direction, and not its size. The other quantities are unchecked. No measured shift was compared for In. No measured shift was compared for Po.", "limits": "There is no silicon channel, gate metal or fixed charge, and the layer was put at the interface by hand. The potentials have no explicit long-range electrostatics. PET-MAD's energies favour large dipoles more than r²SCAN's do, so it probably exaggerates differences between layers. The slab's free faces can set its gap. The melt's height is fixed by an assumed volume for each oxide, which the added thickness mostly repeats.", "note": "This is one small glass. Its step scatters from glass to glass by 0.6 to 1.2 V, depending on the layer, so only the mean of many is a prediction. A state's shares are as the DFT code divides it among the atoms, and another division would give other shares.", "zero_of_the_shifts": "The blank only adds HfO₂ to HfO₂, which should shift nothing, yet its vacuum step lies 0.26 ± 0.05 V from that of the stack with no layer, for an unknown cause. So the zero of these shifts is unsure by about that much, and those from the blank were mostly more negative than the measured ones.", "threshold_shift_of_all_cells_V": {"mean": -0.716, "standard_error": 0.068, "cells": 125, "mean_from_the_stack_with_no_layer": -0.455}, "r2SCAN": {"vacuum_step_hafnia_less_silica_eV": -0.979, "slab_gap_eV": 3.043, "highest_filled_state_shares": {"O": 0.95, "Si": 0.0, "Hf": 0.05, "Po": 0.0, "In": 0.0}, "lowest_empty_state_shares": {"O": 0.48, "Si": 0.03, "Hf": 0.02, "Po": 0.47, "In": 0.0}, "threshold_shift_V": -0.403, "largest_force_left_eV_per_angstrom": 0.152, "dopants": {"In": {"effective_coordination_number": 5.12, "oxygen_bond_angstrom": 2.169, "share_of_its_oxygens_on_Si": 0.08, "share_of_its_oxygens_on_Hf": 0.83}, "Po": {"effective_coordination_number": 3.71, "oxygen_bond_angstrom": 2.075, "share_of_its_oxygens_on_Si": 0.45, "share_of_its_oxygens_on_Hf": 0.45}}, "Si_O_Si_bridges": 42, "oxygens_on_one_Si": 13, "O_O_bonds": 0}, "structure_from_the_learned_potentials": {"cell_angstrom": [10.5, 10.5, 29.0], "elements": "O O O O O O O O Si O Si O O O Si O Si O O Si O Si O O Si Si Si O O O Si O O O Si O Si O O O Si O O O O O O O O Si Si Si Si O Si O O O O Si O O Si O Si O Si O O O Si Si Hf O O Hf Hf O O O O Hf O O O O O Hf O Hf O O O O Hf O O Hf O Hf O Hf O O O O O O Hf O O O O Hf Hf Hf O Hf O O Hf O O O Hf O Hf O O O Hf Hf O O Hf O Hf O O O Hf O Hf O Po Po Po O O O In O O Po O O Po Po O O O O O O O O In", "tags": "00101010110110110010100000011110010101010110100010100010111100111010101121212222121221211112112121121212221122221211212211212212212211211112121111111111111111111111111", "positions_angstrom": [[5.346, 7.885, 5.326], [6.791, 5.822, 5.727], [6.946, 0.681, 12.866], [0.037, 2.566, 6.542], [9.921, 2.596, 16.843], [3.437, 4.273, 7.961], [6.283, 2.656, 11.183], [1.665, 0.792, 5.574], [4.06, 8.45, 12.967], [6.958, 0.36, 10.267], [1.586, 2.216, 6.336], [7.399, 4.764, 9.907], [0.81, 8.924, 10.681], [2.336, 8.826, 7.072], [7.526, 9.977, 9.055], [1.776, 3.627, 9.762], [7.77, 0.373, 6.175], [4.191, 5.452, 5.702], [5.4, 5.197, 11.362], [1.474, 7.513, 7.549], [4.675, 0.566, 11.571], [8.383, 5.905, 5.996], [7.542, 0.557, 7.77], [5.347, 9.317, 7.522], [9.937, 8.491, 5.786], [5.214, 8.133, 8.637], [2.143, 9.734, 5.711], [10.208, 2.742, 11.245], [3.211, 4.313, 13.146], [4.099, 8.089, 9.745], [9.762, 9.226, 10.757], [5.153, 6.782, 7.722], [8.458, 3.424, 7.861], [2.31, 3.956, 15.708], [2.932, 2.97, 8.776], [6.738, 8.516, 9.206], [5.375, 6.476, 6.125], [9.581, 0.04, 11.73], [8.534, 5.994, 7.621], [2.927, 8.486, 11.786], [9.028, 3.075, 6.363], [2.624, 7.641, 16.399], [9.932, 4.818, 9.601], [8.937, 9.77, 5.876], [0.971, 4.968, 11.913], [9.098, 7.178, 5.249], [3.725, 9.862, 5.27], [1.899, 6.135, 6.769], [9.089, 9.617, 9.332], [8.52, 4.809, 8.732], [7.009, 4.174, 14.247], [2.922, 4.879, 6.53], [5.168, 9.394, 5.894], [10.449, 7.977, 7.24], [7.155, 1.252, 14.351], [0.84, 8.941, 5.007], [7.507, 4.396, 12.659], [2.189, 1.382, 11.709], [8.812, 8.039, 11.406], [9.4, 2.916, 15.344], [6.382, 10.398, 5.461], [2.355, 1.893, 7.722], [2.445, 8.642, 10.177], [3.889, 2.152, 9.76], [6.216, 1.066, 11.475], [8.192, 1.866, 5.667], [3.363, 0.897, 10.689], [2.261, 3.598, 5.738], [1.852, 7.433, 9.119], [8.988, 4.465, 5.512], [0.465, 4.089, 10.628], [6.67, 4.202, 11.248], [3.91, 2.431, 23.568], [6.836, 9.532, 18.211], [2.622, 4.184, 23.938], [1.417, 4.681, 14.087], [1.245, 4.183, 22.468], [0.123, 9.434, 22.171], [7.903, 5.926, 21.977], [7.897, 9.428, 21.977], [4.002, 7.66, 20.076], [3.907, 9.431, 23.569], [6.782, 0.13, 15.482], [5.376, 5.932, 22.17], [5.061, 7.681, 23.989], [6.726, 4.015, 20.367], [2.649, 9.432, 21.985], [3.123, 2.39, 16.651], [1.399, 4.132, 20.24], [2.739, 2.395, 19.966], [3.959, 4.299, 20.096], [7.867, 7.68, 23.929], [6.663, 5.908, 18.516], [1.846, 0.807, 16.187], [1.244, 7.684, 22.47], [9.932, 5.392, 17.036], [2.616, 0.682, 23.94], [5.311, 0.693, 18.518], [1.538, 7.681, 20.39], [3.913, 5.931, 23.566], [6.773, 0.654, 20.316], [6.496, 4.183, 22.463], [1.507, 0.728, 20.374], [10.308, 7.684, 23.993], [5.063, 4.182, 23.99], [2.619, 7.684, 23.941], [4.195, 9.36, 18.242], [4.204, 6.011, 18.159], [9.156, 9.431, 23.561], [2.653, 5.935, 21.984], [0.125, 2.434, 22.172], [5.372, 9.434, 22.173], [1.409, 9.591, 18.255], [9.158, 2.433, 23.561], [0.3, 0.59, 17.666], [0.282, 4.116, 18.289], [5.059, 0.683, 23.992], [5.44, 4.229, 18.703], [7.866, 0.684, 23.926], [10.306, 0.682, 23.99], [2.682, 9.4, 19.841], [5.59, 7.58, 16.5], [7.869, 4.185, 23.939], [9.522, 9.972, 16.584], [6.489, 0.683, 22.46], [7.899, 2.44, 21.978], [8.153, 9.423, 19.849], [0.128, 5.934, 22.177], [10.31, 4.181, 23.992], [4.111, 2.492, 18.437], [1.242, 0.683, 22.468], [9.157, 5.93, 23.564], [5.653, 8.583, 12.45], [1.584, 2.428, 18.183], [6.492, 7.683, 22.46], [8.198, 8.452, 14.146], [2.784, 6.022, 19.866], [6.701, 7.906, 20.322], [9.242, 0.721, 19.208], [2.651, 2.429, 21.986], [5.453, 7.665, 18.669], [5.373, 2.434, 22.172], [7.955, 2.362, 19.824], [3.767, 9.384, 14.198], [7.328, 7.42, 12.685], [0.347, 1.35, 12.579], [7.756, 8.987, 16.189], [3.91, 6.82, 13.323], [2.796, 10.217, 9.764], [3.992, 0.631, 20.03], [3.292, 9.62, 16.203], [6.646, 2.392, 18.336], [0.088, 3.223, 14.258], [3.426, 5.636, 11.679], [6.34, 2.673, 14.406], [1.526, 5.807, 18.245], [0.643, 7.105, 16.79], [4.434, 5.937, 15.896], [8.741, 1.592, 14.598], [0.798, 6.351, 14.855], [9.149, 7.814, 19.339], [6.158, 5.502, 14.566], [8.321, 4.112, 15.196], [9.198, 4.033, 19.474], [4.913, 4.035, 16.645], [4.479, 0.865, 16.594], [8.234, 5.988, 19.828]]}, "structure_after_r2SCAN": {"cell_angstrom": [10.5, 10.5, 29.0], "elements": "O O O O O O O O Si O Si O O O Si O Si O O Si O Si O O Si Si Si O O O Si O O O Si O Si O O O Si O O O O O O O O Si Si Si Si O Si O O O O Si O O Si O Si O Si O O O Si Si Hf O O Hf Hf O O O O Hf O O O O O Hf O Hf O O O O Hf O O Hf O Hf O Hf O O O O O O Hf O O O O Hf Hf Hf O Hf O O Hf O O O Hf O Hf O O O Hf Hf O O Hf O Hf O O O Hf O Hf O Po Po Po O O O In O O Po O O Po Po O O O O O O O O In", "tags": "00101010110110110010100000011110010101010110100010100010111100111010101121212222121221211112112121121212221122221211212211212212212211211112121111111111111111111111111", "positions_angstrom": [[5.346, 7.885, 5.326], [6.791, 5.822, 5.727], [6.958, 0.77, 12.807], [0.037, 2.566, 6.542], [10.017, 2.765, 16.651], [3.437, 4.273, 7.961], [6.214, 2.709, 11.142], [1.665, 0.792, 5.574], [4.068, 8.492, 12.828], [6.892, 0.402, 10.229], [1.586, 2.216, 6.336], [7.37, 4.786, 9.85], [0.827, 9.061, 10.554], [2.336, 8.826, 7.072], [7.504, 10.002, 9.056], [1.78, 3.649, 9.748], [7.77, 0.373, 6.175], [4.191, 5.452, 5.702], [5.44, 5.278, 11.336], [1.474, 7.513, 7.549], [4.65, 0.602, 11.587], [8.383, 5.905, 5.996], [7.542, 0.557, 7.77], [5.347, 9.317, 7.522], [9.937, 8.491, 5.786], [5.214, 8.133, 8.637], [2.143, 9.734, 5.711], [10.22, 2.812, 11.234], [3.204, 4.327, 12.921], [4.089, 8.057, 9.732], [9.783, 9.303, 10.738], [5.153, 6.782, 7.722], [8.458, 3.424, 7.861], [2.396, 4.274, 15.523], [2.932, 2.97, 8.776], [6.732, 8.527, 9.226], [5.375, 6.476, 6.125], [9.631, 0.08, 11.78], [8.534, 5.994, 7.621], [2.875, 8.547, 11.723], [9.028, 3.075, 6.363], [2.802, 7.79, 16.161], [9.926, 4.849, 9.571], [8.937, 9.77, 5.876], [0.975, 5.116, 11.789], [9.098, 7.178, 5.249], [3.725, 9.862, 5.27], [1.899, 6.135, 6.769], [9.069, 9.714, 9.344], [8.52, 4.809, 8.732], [7.059, 4.315, 14.118], [2.922, 4.879, 6.53], [5.168, 9.394, 5.894], [10.449, 7.977, 7.24], [7.221, 1.409, 14.25], [0.84, 8.941, 5.007], [7.594, 4.424, 12.534], [2.156, 1.349, 11.663], [8.894, 8.075, 11.36], [9.463, 3.126, 15.179], [6.382, 10.398, 5.461], [2.355, 1.893, 7.722], [2.437, 8.692, 10.118], [3.892, 2.181, 9.768], [6.176, 1.118, 11.442], [8.192, 1.866, 5.667], [3.36, 0.909, 10.666], [2.261, 3.598, 5.738], [1.845, 7.429, 9.118], [8.988, 4.465, 5.512], [0.469, 4.141, 10.588], [6.667, 4.232, 11.193], [4.115, 2.638, 23.236], [7.029, 9.72, 17.933], [2.826, 4.392, 23.606], [1.46, 4.918, 13.908], [1.45, 4.39, 22.136], [0.328, 9.641, 21.84], [8.107, 6.134, 21.645], [8.102, 9.635, 21.645], [4.217, 7.87, 19.793], [4.112, 9.638, 23.237], [6.969, 0.306, 15.415], [5.581, 6.139, 21.838], [5.266, 7.888, 23.657], [6.913, 4.19, 20.022], [2.854, 9.639, 21.653], [3.31, 2.657, 16.339], [1.599, 4.332, 19.92], [2.944, 2.585, 19.643], [4.159, 4.5, 19.77], [8.072, 7.887, 23.598], [6.864, 6.104, 18.194], [1.947, 1.128, 15.79], [1.449, 7.891, 22.138], [10.137, 5.577, 16.747], [2.821, 0.889, 23.608], [5.506, 0.903, 18.183], [1.733, 7.91, 20.026], [4.118, 6.138, 23.234], [6.974, 0.865, 19.974], [6.701, 4.39, 22.131], [1.704, 0.917, 20.018], [10.512, 7.891, 23.661], [5.268, 4.389, 23.658], [2.824, 7.892, 23.609], [4.412, 9.551, 17.942], [4.404, 6.231, 17.878], [9.36, 9.638, 23.229], [2.857, 6.142, 21.652], [0.33, 2.641, 21.84], [5.576, 9.641, 21.841], [1.724, 9.853, 17.821], [9.362, 2.64, 23.23], [0.474, 0.814, 17.34], [0.499, 4.315, 18.018], [5.264, 0.89, 23.66], [5.632, 4.417, 18.383], [8.07, 0.891, 23.594], [10.51, 0.89, 23.658], [2.895, 9.609, 19.519], [5.834, 7.789, 16.235], [8.073, 4.392, 23.607], [9.759, 10.133, 16.263], [6.693, 0.89, 22.128], [8.104, 2.648, 21.646], [8.368, 9.647, 19.549], [0.333, 6.142, 21.845], [10.515, 4.388, 23.66], [4.314, 2.688, 18.126], [1.447, 0.89, 22.136], [9.362, 6.138, 23.232], [5.639, 8.567, 12.269], [1.79, 2.642, 17.866], [6.696, 7.89, 22.128], [8.102, 8.508, 13.972], [2.991, 6.234, 19.561], [6.937, 8.098, 20.005], [9.436, 0.907, 18.883], [2.856, 2.636, 21.654], [5.668, 7.882, 18.393], [5.578, 2.641, 21.84], [8.144, 2.571, 19.495], [3.86, 9.436, 14.064], [7.325, 7.454, 12.511], [0.356, 1.436, 12.562], [7.946, 9.129, 15.997], [3.875, 6.85, 13.168], [2.88, 10.24, 9.682], [4.207, 0.835, 19.708], [3.32, 9.852, 16.008], [6.85, 2.592, 17.986], [0.144, 3.457, 14.108], [3.468, 5.68, 11.519], [6.39, 2.819, 14.305], [1.723, 6.003, 17.959], [0.806, 7.297, 16.544], [4.552, 6.216, 15.69], [8.815, 1.814, 14.392], [0.899, 6.649, 14.585], [9.32, 8.049, 18.891], [6.252, 5.693, 14.295], [8.348, 4.29, 15.102], [9.399, 4.247, 19.18], [5.014, 4.249, 16.337], [4.585, 1.065, 16.285], [8.448, 6.208, 19.492]]}, "run_times": ["melt and quench of 2 cells with the learned potential PET-MAD, 64 runs (167 atoms): 2,156 to 4,934 s each on 4 vCPUs (AMD EPYC, Intel Xeon).", "r²SCAN relaxation, 125 runs (167 atoms): 555 to 2,486 s each on 16 vCPUs (AMD EPYC, Intel Xeon).", "HSE06 single point, 4 runs (167 atoms): 668 to 1,699 s each on 16 vCPUs (AMD EPYC, Intel Xeon)."]}